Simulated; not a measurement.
{"formula": "Rb2TlAgCl6", "space_group": "P2_1/c", "property": "electric field gradients and quadrupole couplings", "method": {"name": "r²SCAN+rVV10", "program": "dft", "known_error": "In our tests on 74 crystals, 83 quadrupole couplings of various elements lay typically 10% from the measured ones, and within 25% four times in five, though small ones can be far off."}, "notes": ["The gradients are for atoms at rest. Vzz is the tensor's principal value of largest size. A coupling is the size of eQVzz/h, for the isotope's tabulated quadrupole moment Q (Stone, IAEA, INDC(NDS)-0833, 2021). A site's number counts its element's sites in the structure's order.", "Spin–orbit coupling is left out, which can move the gradients at and beside Tl. In our tests it moved some heavy elements' by next to nothing, and Bi's in Bi₂Se₃ by over half.", "We haven't compared a gradient at Tl with measurement, so the known error doesn't cover it.", "The remaining notes are on the crystal's structure and ground state.", "r²SCAN+rVV10 puts Cu's and Ag's filled d levels too high, so such a compound's gap is typically 1 to 2 eV too narrow, and can close."], "caution": "The crystal's structure or ground state is in some doubt; see the notes after the results.", "values": {"sites": {"Rb": {"Vzz_1e21_V_per_m2": 1.82, "asymmetry": 0.34, "isotope": "87Rb", "quadrupole_coupling_size_MHz": 5.87, "highest_NQR_line_MHz": 2.99}, "Tl": {"Vzz_1e21_V_per_m2": 1.53, "asymmetry": 0.63}, "Ag": {"Vzz_1e21_V_per_m2": 0.91, "asymmetry": 0.69}, "Cl1": {"Vzz_1e21_V_per_m2": 15.6, "asymmetry": 0.06, "Vzz_axis": "towards a neighbouring Tl", "isotope": "35Cl", "quadrupole_coupling_size_MHz": 30.8, "highest_NQR_line_MHz": 15.4}, "Cl2": {"Vzz_1e21_V_per_m2": 15.0, "asymmetry": 0.02, "Vzz_axis": "towards a neighbouring Tl", "isotope": "35Cl", "quadrupole_coupling_size_MHz": 29.7, "highest_NQR_line_MHz": 14.9}, "Cl3": {"Vzz_1e21_V_per_m2": 15.1, "asymmetry": 0.02, "Vzz_axis": "towards a neighbouring Tl", "isotope": "35Cl", "quadrupole_coupling_size_MHz": 29.8, "highest_NQR_line_MHz": 14.9}}}, "structure": {"cell": {"a": 7.245, "b": 7.365, "c": 12.684, "beta": 124.55}, "sites": [["Rb", "4e", 0.2636, 0.049, 0.7503], ["Tl", "2a", 0, 0, 0], ["Ag", "2d", 0.5, 0, 0.5], ["Cl", "4e", 0.1929, -0.0014, 0.2471], ["Cl", "4e", 0.2307, 0.7087, 0.0258], ["Cl", "4e", 0.3207, 0.2054, 0.0295]], "relaxed_in": "r²SCAN+rVV10", "starting_structure": "a calculated one from the Alexandria database"}, "ground_state": {"method": "r²SCAN+rVV10", "program": "dft", "energy_above_hull_meV_per_atom": 0, "magnetic_order": "none"}, "notes_on_the_results": {"notes": ["By Löwdin's projections, Cl1's p orbital along the axis of Vzz holds 1.67 electrons, and the two across it 1.94 each on average; Cl2's p orbital along the axis of Vzz holds 1.68 electrons, and the two across it 1.94 each on average; Cl3's p orbital along the axis of Vzz holds 1.67 electrons, and the two across it 1.94 each on average. These counts move charge from anions to cations, so they compare only between sites with like neighbours, and to about 0.03 electron. In our tests such counts followed large changes of a gradient, but not always those of about 10%.", "The remaining notes are on the crystal's structure and ground state.", "Learned potentials relaxed some other structures of this formula and put them higher, and DFT didn't calculate them, so one may still be lower."]}, "run_times": {"this_property": ["r²SCAN+rVV10 single point with electric field gradients (20 atoms, 72 k-points): 22 s on 16 vCPUs (Intel Xeon).", "r²SCAN+rVV10 single point (20 atoms, 72 k-points): 22 s on 16 vCPUs (Intel Xeon).", "Together these used 12 vCPU-minutes."]}}